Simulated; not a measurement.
{"formula": "SrCa3Au2", "space_group": "C2/m", "property": "electric field gradients and quadrupole couplings", "method": {"name": "r²SCAN", "program": "dft", "known_error": "These runs use's own PAW data, which differ from the ground state's."}, "notes": ["The gradients are for atoms at rest. Vzz is the tensor's principal value of largest size. A coupling is the size of eQVzz/h, for the isotope's tabulated quadrupole moment Q (Stone, IAEA, INDC(NDS)-0833, 2021). A site's number counts its element's sites in the structure's order.", "Spin–orbit coupling is left out, which can move the gradients at and beside Au. In our tests it moved some heavy elements' by next to nothing, and Bi's in Bi₂Se₃ by over half."], "caution": "Some of these results are doubtful; see the notes after them.", "values": {"sites": {"Sr": {"Vzz_1e21_V_per_m2": 3.76, "asymmetry": 0.6, "isotope": "87Sr", "quadrupole_coupling_size_MHz": 27.7, "highest_NQR_line_MHz": 4.49}, "Ca1": {"Vzz_1e21_V_per_m2": 1.52, "asymmetry": 0.92, "isotope": "43Ca", "quadrupole_coupling_size_MHz": 1.5, "highest_NQR_line_MHz": 0.292}, "Ca2": {"Vzz_1e21_V_per_m2": 1.89, "asymmetry": 0.1, "isotope": "43Ca", "quadrupole_coupling_size_MHz": 1.86, "highest_NQR_line_MHz": 0.399}, "Ca3": {"Vzz_1e21_V_per_m2": 0.65, "asymmetry": 0.12, "isotope": "43Ca", "quadrupole_coupling_size_MHz": 0.642, "highest_NQR_line_MHz": 0.137}, "Au1": {"Vzz_1e21_V_per_m2": 12.3, "asymmetry": 0.65, "Vzz_axis": "along b", "isotope": "197Au", "quadrupole_coupling_size_MHz": 162, "highest_NQR_line_MHz": 86.8}, "Au2": {"Vzz_1e21_V_per_m2": -14.6, "asymmetry": 0.21, "Vzz_axis": "towards a neighbouring Au", "isotope": "197Au", "quadrupole_coupling_size_MHz": 193, "highest_NQR_line_MHz": 97.4}}}, "structure": {"cell": {"a": 18.721, "b": 4.113, "c": 10.46, "beta": 107.73}, "sites": [["Sr", "4i", 0.1117, 0, 0.1345], ["Ca", "4i", 0.0358, 0, 0.6804], ["Ca", "4i", 0.3136, 0, 0.1309], ["Ca", "4i", 0.3341, 0, 0.5032], ["Au", "4i", 0.2417, 0, 0.7135], ["Au", "4i", 0.4722, 0, 0.1167]], "relaxed_in": "r²SCAN", "starting_structure": "a calculated one from the Alexandria database"}, "ground_state": {"method": "r²SCAN", "program": "dft", "energy_above_hull_meV_per_atom": 57, "magnetic_order": "none"}, "notes_on_the_results": {"notes": ["By Löwdin's projections in the DFT code, Au1's d orbitals hold 9.69 electrons, and dxy + dx²−y² − (dxz + dyz)/2 − dz² is 0.00, with z along the axis of Vzz; Au2's d orbitals hold 9.69 electrons, and dxy + dx²−y² − (dxz + dyz)/2 − dz² is +0.01, with z along the axis of Vzz. These counts move charge from anions to cations, so they compare only between sites with like neighbours, and to about 0.03 electron. A positive imbalance makes Vzz more positive, but uneven p orbitals, which aren't counted, often outweigh it.", "The gradient at Au1 and Au2 is less sure than the known error says. Those of linear gold(I) were 11 to 38% too small, and those of square-planar gold(III) up to 1.9 mm/s off, most of all where the measured one is near zero.", "At Sr, Ca1, Ca2 and Ca3, a coarser mesh of k-points may change the gradient by up to a quarter, or by 0.04 × 10²¹ V/m² where it is small.", "Where the asymmetry is near 1, Vzz's sign and axis say little.", "The remaining notes are on the crystal's structure and ground state.", "The crystal's relaxation moved far from the starting structure.", "Another structure of this formula, one built by analogy with a form of SrCa₃Cd₂, in space group Pmc2_1, lies 46 meV per atom below the crystal."]}, "run_times": {"this_property": ["r²SCAN single point with electric field gradients (12 atoms, 480 k-points): 2.2 min on 4 vCPUs (Intel Xeon).", "r²SCAN single point with electric field gradients on a coarser k-mesh as a check (12 atoms, 240 k-points): 2.2 min on 4 vCPUs (Intel Xeon).", "r²SCAN single point (12 atoms, 240 k-points): 27 s on 16 vCPUs (Intel Xeon).", "Together these used 25 vCPU-minutes."]}}